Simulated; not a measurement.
{"formula": "MnAlGe", "space_group": "Amm2", "property": "plasma frequency and Fermi velocity", "method": {"name": "r²SCAN", "program": "The DFT code and BoltzTraP2 26.3.1", "known_error": "In our tests on 28 metals, its plasma frequencies missed the measured ones by 13% in the median and were mostly too high, most of all in the magnets Fe and FeSn, at 1.7 and 2.6 times the measured."}, "notes": ["BoltzTraP2 interpolated the bands from 439 irreducible k-points. The sums over the Fermi surface are at 300 K, without spin–orbit coupling. The plasma frequency is Drude's, unscreened. All electrons are taken to have one mean free path λ, which isn't calculated. Correlations that make electrons heavier are left out.", "These are the figures of the magnetic order that is given, and can change much with that order.", "The remaining notes are on the crystal's structure and ground state.", "r²SCAN can give a metal moments that are too large, or that the real one lacks, and can choose the wrong order."], "caution": "The crystal's structure or ground state is in some doubt; see the notes after the results.", "structure": {"cell": {"a": 4.275, "b": 5.292, "c": 8.549}, "sites": [["Mn", "4d", 0, 0.2456, 0], ["Al", "2a", 0, 0, 0.2545], ["Al", "2b", 0.5, 0, 0.4899], ["Ge", "2a", 0, 0, 0.7465], ["Ge", "2b", 0.5, 0, 0.0212]], "relaxed_in": "r²SCAN", "starting_structure": "a calculated one from the Alexandria database"}, "values": {"plasma_frequency_eV": 2.79, "rms_fermi_velocity_1e5_m_per_s": 4.34, "resistivity_times_mean_free_path_1e-16_ohm_m2": 30.0, "lowest_plasma_frequency_eV": 2.73, "highest_plasma_frequency_eV": 2.84, "resistivity_times_mean_free_path_along_best_axis_1e-16_ohm_m2": 27.7, "resistivity_times_mean_free_path_along_worst_axis_1e-16_ohm_m2": 33.2}, "ground_state": {"method": "r²SCAN", "program": "dft", "energy_above_hull_meV_per_atom": 132, "magnetic_order": "antiferromagnetic"}, "notes_on_the_results": {"notes": ["The plasma frequency is 2.84 eV along a, 2.80 along b and 2.73 along c, with a root mean square of 2.79. On their own k-mesh, these sums have 0.26 states per eV and atom at the Fermi level.", "The resistivity times λ is 27.7 × 10⁻¹⁶ Ω m² along a, 29.5 along c and 33.2 along b, with a harmonic mean of 30.0.", "The remaining notes are on the crystal's structure and ground state.", "Another structure of this formula, a measured one (COD 9008318) in space group P4/nmm, lies 112 meV per atom below the crystal."]}, "run_times": {"this_property": ["r²SCAN single point with band energies, 5 runs (12 atoms, 500 k-points, spin-polarised): from 21 s (bands at 72 k-points) to 62 s (bands at 320 k-points) on 16 vCPUs, summing to 3.7 min.", "BoltzTraP2, band interpolation and Boltzmann transport, 3 runs (12 atoms, 14 bands): from 5 s (72 irreducible k-points) to 7 s (439 irreducible k-points) on 4 vCPUs (AMD EPYC), summing to 18 s.", "Together these used 60 vCPU-minutes."]}}